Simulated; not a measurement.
{"subject": "MgZnO₂ with Sn on 12.5% of the Zn sites (2.6×10²¹ cm⁻³)", "series": ["Dopants on 12.5% of the Zn sites of MgZnO₂ (2.6×10²¹ cm⁻³)", "Sn on Zn in MgZnO₂"], "host": {"name": "MgZnO₂", "space_group": "Pmc2_1", "conventional_vectors_ang": {"a": [-3.265, 0.0, 0.0], "b": [0.0, 5.614, 0.0], "c": [0.0, 0.0, -5.153]}, "about": "Its lattice was relaxed beforehand in our DFT code, with r²SCAN. It's an ordered model of an alloy whose real crystals are usually disordered.", "conduction_edge_at": "Γ", "valence_edge_at": "Γ"}, "cell": {"about": "One neutral dopant in a periodic cell with the undoped lattice, so the dopants form an ordered array, all of them substitutional, with no pairs, clusters or compensating defects. It doesn't show whether so much can be dissolved, or how much of it would be active in a real sample. In particular, one neutral dopant can't form a negative DX centre by taking another's electron.", "formula": "Mg8Zn7O16Sn", "nearest_dopants_apart_ang": 7.6, "vectors_ang": [[0.0, -5.614, 5.153], [0.0, 5.614, 5.153], [-6.529, 0.0, -5.153]]}, "structure": {"method": "r²SCAN in VASP 6.6.1 (our patched build), on a k-mesh of 4×4×4, shifted off Γ, with our own optimiser. PBEsol first relaxed 6 starts with no symmetry in a cell of 64 atoms: the dopant on its site, with its neighbours moved out or in, with a bond broken in either of two ways, and shaken. r²SCAN then relaxed the lowest few there, each with the symmetry that it nearly had, and the best once more with no symmetry and a bond stretched. That search was repeated in a cell of 32 atoms, where free electrons cost more, and its best form, if new, was tried too. The lowest, and up to five others that might be lower at this concentration, were then relaxed in this cell. A form with less symmetry is taken only if it's lower by about 0.03 eV. In r²SCAN, a dopant whose valence differs from the replaced atom's began with a moment, and unless one is given lost it, or was lower without it. A hybrid's own relaxation, which wasn't run, might trap a carrier that this leaves free.", "known_error": "The search can miss a lower form for a dopant with two or more spare electrons. ", "site": "Zn site, beside 4 O", "point_group": "m", "keeps_the_site's_symmetry": true, "dopant's_move_ang": 0.11, "bonds_ang": ["O 2.112", "O 2.112", "O 2.123", "O 2.783"], "the_replaced_atom's_bonds_ang": ["O 1.972", "O 1.983", "O 1.983", "O 1.991"], "atoms_near_the_dopant_ang": ["Sn 0.000 0.000 0.000", "O -1.668 -0.901 0.931", "O 1.668 -0.901 0.931", "O 0.000 1.948 0.846", "O 0.000 0.056 -2.782", "Zn -3.195 0.069 0.085", "Zn 3.195 0.069 0.085", "Mg 1.702 -2.712 0.095", "Mg -1.702 -2.712 0.095", "Mg -1.623 2.781 0.088", "Mg 1.623 2.781 0.088", "Mg -1.679 -0.870 -2.692", "Mg 1.679 -0.870 -2.692", "Zn 0.000 1.979 -2.643", "O 0.000 0.092 3.367", "Mg 1.642 -0.858 2.924", "Mg -1.642 -0.858 2.924", "Zn 0.000 1.982 2.875", "O 0.000 -3.503 0.509", "O 1.690 -2.660 -1.881", "O -1.690 -2.660 -1.881", "O -3.192 0.064 -1.891", "O 3.191 0.064 -1.891", "O -1.595 2.824 -1.865", "O 1.595 2.824 -1.865"], "notes": ["Here the host is distorted throughout the cell, which changes its bands too."]}, "lattice_strain": {"method": "r²SCAN in VASP 6.6.1 (our patched build): the doped cell's stress, less the undoped cell's and corrected for the plane waves' cutoff and the forces left on its atoms, over the host's stiffness. This is the strain that would free the cell, to first order, averaged over the dopant's orientations. It includes the free carriers' own effect. The bands below are at the undoped lattice, and the gap's further change is the undoped host's under this strain, in r²SCAN.", "known_error": "Against measured lattices, for 17 dopants in Si, Ge, diamond, GaAs, GaSb and two oxides, the median error in the strain over the dopants' density was 0.25 Å³, or 9%, with every sign right, which passed our check. In those oxides, Nb's in SrTiO₃ was 1% too large, and Sn's in In₂O₃ 37% too small. It has no layered host.", "mean_linear_strain_percent": 0.895, "by_axis_percent": {"along a": 0.467, "along b": 0.955, "along c": 1.263}, "linear_strain_over_the_dopants'_density_ang3": 3.38, "gap's_further_change_eV": -0.098}, "bands": {"method": "Each method is a self-consistent run in VASP 6.6.1 (our patched build) on the structure above, with a Gaussian smearing of 0.08 eV and no spin–orbit coupling. Our own script unfolds its orbitals by projecting them on the host's Bloch states. A doped cell's band edge is where most of the weight of the host's edge state has gone, so the dopant's own states may lie in the gap beyond it. Where the dopant splits degenerate states, an edge or valley is the mean of those that fold onto one k-point of the cell. Changes are from the same cell with no dopant, and an edge's own shift is against the mean potential at the cores of the host's atoms beyond the dopant's neighbours. A share on an atom is that of the weight within all the atoms' spheres. Carriers count as free where over half of their orbital (or 35%, if that gives a whole number of them) lies on the host's few states nearest the edge, or nearly all on its nearest dozen, and the edge itself holds some. Two filled orbitals that share one such state evenly count as one. The plane waves reach 430 eV, with the PAW files Mg_GW, O_GW, Sn_d and Zn_GW. Levels are from the doped cell's valence edge, and their ranges are over the k-points that were run. The dopant's own are the states with over a quarter of their weight on it, within the energies that were looked at. For these levels, an edge that isn't well defined is taken as the undoped cell's, aligned by the potential at the cores, or, in a cell with no free carriers or partly filled band, as its lowest empty level, if that is higher.", "known_error": "Which of a dopant's carriers are bound, and its own levels, weren't checked against measurements, and one dopant in a cell can't be a mixture of charge states. Mo on 6.25% of In₂O₃'s In sites has no free electrons here in HSE06, though measured Mo-doped films have 2 to 5×10²⁰ cm⁻³. In our tests on F in ZnO and Al in Si, a cutoff of 620 eV with finer grids moved the meta-GGAs' change of gap, Fermi level and mass by at most 1%. For Al in 54 atoms of Si, a finer k-mesh moved HSE06's by 3%, 1% and under 1%. The array's shape matters. For 147 dopants in two shapes of cell, scaled to one concentration, r²SCAN's change of gap differed by a median of 0.012 eV (28% of it), and for one in ten by over 0.04 eV, or more than its own size.", "HSE06, a screened hybrid": {"k_mesh": "3×3×3, through Γ", "spin": "It was run without spin.", "outcome": "It gives no free carriers.", "undoped_gap_eV": 3.845, "conduction_edge": {"note": "It isn't well defined, since the dopant spreads its weight over levels that lie well apart.", "split_between": [{"shift_eV": -2.397, "weight_percent": 41}, {"shift_eV": 1.052, "weight_percent": 53}]}, "valence_edge": {"shift_eV": -0.067, "weight_kept_percent": 75, "on_the_dopant_percent": 0.1}, "gap_between_the_cell's_filled_and_empty_bands_at_the_k_points_run_eV": 2.875, "conduction_band_at_the_level_that_one_electron_for_each_dopant_would_reach": {"slope_over_the_undoped_band's": 0.75, "with_only_the_seven_nearest_put_down_to_the_array": 0.73, "with_the_array's_own_slowing": 0.59, "weight_kept_percent": 74, "on_the_dopant_percent": 11.0, "mostly_in_its_shell": "p", "on_the_replaced_atom_when_undoped_percent": 3.9}, "impurity_bands_in_the_gap": [{"mean_eV": 0.11, "range_eV": [0.01, 0.16], "filled_percent": 100, "on_the_dopant_percent": 5, "on_its_neighbours_percent": 22, "can_hold_electrons": 2}, {"mean_eV": 1.96, "range_eV": [1.51, 2.09], "filled_percent": 100, "on_the_dopant_percent": 32, "on_its_neighbours_percent": 49, "can_hold_electrons": 2}], "dopant's_own_levels": [{"shell": "s", "range_at_its_few_k_points_eV": [1.86, 2.08], "on_the_dopant_percent": 32}, {"shell": "p", "range_at_its_few_k_points_eV": [6.09, 6.81], "on_the_dopant_percent": 32}], "energies_looked_at_eV": [-1.1, 8.5], "notes": ["Its k-mesh is too coarse to give a wide band's mean level or filling, and may part one such band into several entries."]}, "r²SCAN, a meta-GGA": {"k_mesh": "6×6×6, shifted off Γ", "spin": "It was run without spin.", "outcome": "It gives no free carriers.", "undoped_gap_eV": 2.657, "conduction_edge": {"note": "It isn't well defined, since the dopant spreads its weight over levels that lie well apart.", "split_between": [{"shift_eV": -1.655, "weight_percent": 44}, {"shift_eV": 1.088, "weight_percent": 48}]}, "valence_edge": {"shift_eV": -0.062, "weight_kept_percent": 75, "on_the_dopant_percent": 0.1}, "gap_between_the_cell's_filled_and_empty_bands_at_the_k_points_run_eV": 2.115, "conduction_band_at_the_level_that_one_electron_for_each_dopant_would_reach": {"slope_over_the_undoped_band's": 0.77, "with_only_the_seven_nearest_put_down_to_the_array": 0.75, "with_the_array's_own_slowing": 0.6, "weight_kept_percent": 74, "on_the_dopant_percent": 10.0, "mostly_in_its_shell": "p", "on_the_replaced_atom_when_undoped_percent": 3.9}, "impurity_bands_in_the_gap": [{"mean_eV": 0.07, "range_eV": [-0.04, 0.13], "filled_percent": 100, "on_the_dopant_percent": 6, "on_its_neighbours_percent": 20, "can_hold_electrons": 2}, {"mean_eV": 1.52, "range_eV": [1.06, 1.69], "filled_percent": 100, "on_the_dopant_percent": 26, "on_its_neighbours_percent": 50, "can_hold_electrons": 2}], "dopant's_own_levels": [{"shell": "p", "lies": "in the conduction band", "mean_eV": 5.42, "range_eV": [4.77, 6.94], "filled_percent": 0, "on_the_dopant_percent": 31}], "energies_looked_at_eV": [-1.1, 7.3]}, "TASK, a meta-GGA made for band gaps": {"k_mesh": "6×6×6, shifted off Γ", "spin": "It was run without spin.", "outcome": "It gives no free carriers.", "undoped_gap_eV": 3.776, "conduction_edge": {"note": "It isn't well defined, since the dopant spreads its weight over levels that lie well apart.", "split_between": [{"shift_eV": -2.567, "weight_percent": 33}, {"shift_eV": 0.925, "weight_percent": 59}]}, "valence_edge": {"shift_eV": -0.056, "weight_kept_percent": 74, "on_the_dopant_percent": 0.1}, "gap_between_the_cell's_filled_and_empty_bands_at_the_k_points_run_eV": 3.024, "conduction_band_at_the_level_that_one_electron_for_each_dopant_would_reach": {"slope_over_the_undoped_band's": 0.77, "with_only_the_seven_nearest_put_down_to_the_array": 0.76, "with_the_array's_own_slowing": 0.61, "weight_kept_percent": 76, "on_the_dopant_percent": 10.0, "mostly_in_its_shell": "p", "on_the_replaced_atom_when_undoped_percent": 4.3}, "impurity_bands_in_the_gap": [{"mean_eV": 0.09, "range_eV": [-0.02, 0.15], "filled_percent": 100, "on_the_dopant_percent": 7, "on_its_neighbours_percent": 20, "can_hold_electrons": 2}, {"mean_eV": 1.59, "range_eV": [1.27, 1.73], "filled_percent": 100, "on_the_dopant_percent": 26, "on_its_neighbours_percent": 52, "can_hold_electrons": 2}], "dopant's_own_levels": [{"shell": "p", "lies": "in the conduction band", "mean_eV": 6.16, "range_eV": [5.33, 8.02], "filled_percent": 0, "on_the_dopant_percent": 34}], "energies_looked_at_eV": [-1.2, 8.3]}, "LAK, a meta-GGA made for gaps and bonding": {"k_mesh": "6×6×6, shifted off Γ", "spin": "It was run without spin.", "outcome": "It gives no free carriers.", "undoped_gap_eV": 2.852, "conduction_edge": {"note": "It isn't well defined, since the dopant spreads its weight over levels that lie well apart.", "split_between": [{"shift_eV": -1.757, "weight_percent": 44}, {"shift_eV": 1.081, "weight_percent": 49}]}, "valence_edge": {"shift_eV": -0.059, "weight_kept_percent": 75, "on_the_dopant_percent": 0.1}, "gap_between_the_cell's_filled_and_empty_bands_at_the_k_points_run_eV": 2.224, "conduction_band_at_the_level_that_one_electron_for_each_dopant_would_reach": {"slope_over_the_undoped_band's": 0.78, "with_only_the_seven_nearest_put_down_to_the_array": 0.76, "with_the_array's_own_slowing": 0.61, "weight_kept_percent": 74, "on_the_dopant_percent": 10.0, "mostly_in_its_shell": "p", "on_the_replaced_atom_when_undoped_percent": 4.0}, "impurity_bands_in_the_gap": [{"mean_eV": 0.09, "range_eV": [-0.02, 0.15], "filled_percent": 100, "on_the_dopant_percent": 6, "on_its_neighbours_percent": 20, "can_hold_electrons": 2}, {"mean_eV": 1.6, "range_eV": [1.16, 1.77], "filled_percent": 100, "on_the_dopant_percent": 28, "on_its_neighbours_percent": 50, "can_hold_electrons": 2}], "dopant's_own_levels": [{"shell": "s", "lies": "in the gap", "mean_eV": 1.62, "range_eV": [1.41, 1.77], "filled_percent": 100, "on_the_dopant_percent": 29}, {"shell": "p", "lies": "in the conduction band", "mean_eV": 5.7, "range_eV": [4.99, 7.2], "filled_percent": 0, "on_the_dopant_percent": 32}], "energies_looked_at_eV": [-1.1, 7.5]}, "agreement": "The methods agree on the number of free carriers."}, "repeat_in_a_second_code": {"method": "This case was drawn to be run in PBEsol in both VASP and Quantum ESPRESSO 7.5 (PseudoDojo's norm-conserving potentials, at 90 Ry), on the same structure and k-points. That tests the programs and potentials, and not the functional or our unfolding, since both take VASP's weights. Nor are these strains predictions, as the atoms aren't at rest in PBEsol.", "linear_strain_over_the_dopants'_density_ang3": {"VASP": 3.21, "Quantum ESPRESSO": 3.23, "difference_percent": 1}}, "run_times": ["PBEsol bands of the doped cell in Quantum ESPRESSO (32 atoms): 244 s on 32 vCPUs (AMD EPYC).", "PBEsol bands of the undoped cell in Quantum ESPRESSO (32 atoms): 338 s on 32 vCPUs (AMD EPYC)."]}